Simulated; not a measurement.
{"formula": "CrPt9Zn2", "space_group": "P4/mmm", "property": "orbital make-up of the electronic states", "method": {"name": "r²SCAN, with Löwdin's projections of the states", "program": "our DFT code", "known_error": "In our tests on 61 crystals, our DFT code and VASP agreed within 0.05 eV on a centre and 1 point on a share nine times in ten, but another choice of orbitals often changes a share by 10 to 60% of itself, and typically moves a centre by 0.1 eV, or by 0.3 for an early metal's d and 0.7 for a metal's p."}, "notes": ["Our DFT code projects the states on free atoms' orbitals, made orthogonal by Löwdin's method, and our own script averages over energy, so counts and shares are approximate.", "A shell's centre is the mean energy of the middle 80% of its filled states, over all its element's atoms, and its marks are the means around their 10% and 90% points. Its count includes its share of the bonds, so a formally empty shell has one too.", "In our tests against measurement (in arXiv:1505.05245 and arXiv:2007.11150), r²SCAN put the d states of Zn and Cd 1.6 to 3.2 eV too high.", "Energies are from the Fermi level, and states are counted down to −12 eV, or −17 for Cr 3d and Zn 3d. A shell may have gaps between its marks, so its centre is a mean and needn't be a level. Weight in a distant band can pull a mark far out, and the centre too.", "Densities of states are of both spins, and are converged to about 5%, except beside narrow peaks and in dips. Those at the Fermi level are averaged over about 0.1 eV, so beside a steep edge they take in its tail.", "The rest of the states lies in shells that aren't named, such as most elements' outer s, or in no orbital, as between the atoms. Most metals' empty p shells aren't projected on, so their neighbours' counts and shares take in part of that weight.", "These states are calculated without spin–orbit coupling, which would split Pt 5d.", "The remaining notes are on the crystal's structure and ground state.", "r²SCAN can give a metal moments that are too large, or that the real one lacks, and can choose the wrong order."], "values": {"filled_shells": {"Cr 3d": {"electrons_per_atom": 4.9, "centre_eV": -2.22, "lower_mark_eV": -5.4, "upper_mark_eV": -0.4}, "Pt 5d": {"electrons_per_atom": 9.0, "centre_eV": -3.49, "lower_mark_eV": -6.1, "upper_mark_eV": -1.1}, "Zn 3d": {"electrons_per_atom": 10.0, "centre_eV": -7.16, "lower_mark_eV": -7.5, "upper_mark_eV": -5.8}}, "states_at_the_fermi_level_per_eV_per_atom": 0.85, "mean_states_per_eV_per_atom_in_ranges_from_the_fermi_level": {"−1.5 to 0 eV": 0.94, "−0.3 to 0 eV": 0.77, "0 to 0.3 eV": 0.85, "0 to 1.5 eV": 0.41}, "shares_at_the_fermi_level_percent": {"Pt 5d": 77, "Cr 3d": 11, "the rest": 11}, "states_at_the_fermi_level_per_eV_per_atom_of_its_element": {"Cr 3d": 1.16, "Pt 5d": 0.88, "Zn 3d": 0.011}}, "structure": {"cell": {"a": 3.909, "c": 11.597}, "sites": [["Cr", "1a", 0, 0, 0], ["Pt", "1c", 0.5, 0.5, 0], ["Pt", "2e", 0, 0.5, 0.5], ["Pt", "2h", 0.5, 0.5, 0.3327], ["Pt", "4i", 0, 0.5, 0.1649], ["Zn", "2g", 0, 0, 0.3356]], "relaxed_in": "r²SCAN", "starting_structure": "a calculated one from the Alexandria database"}, "ground_state": {"method": "r²SCAN", "program": "our DFT code", "energy_above_hull_meV_per_atom": 0, "magnetic_order": "antiferromagnetic"}, "notes_on_the_results": {"notes": ["Within 1.5 eV of the Fermi level the density of states, per eV and atom and averaged over about 0.1 eV, is highest (1.31) at the lower end of that range. Within 1.5 eV of the Fermi level it is lowest (0.11) at +1.45 eV."]}, "run_times": {"this_property": ["Our DFT code, r²SCAN single point with density of states (24 atoms, 135 k-points, 918-point k-mesh for the density of states, spin-polarised): 2.3 min on 16 vCPUs (AMD EPYC)."]}}